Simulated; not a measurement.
{"formula": "CsHg2S2Br", "space_group": "Pmmn", "property": "Bader charges", "method": {"name": "r²SCAN+rVV10, with Bader's analysis of the density", "program": "our DFT code", "known_error": "In our tests on over 100 crystals, our DFT code's and VASP's mean charges of an element differed by 0.01 e in the median, and by about 0.3 e at most, in perchlorates, where our DFT code's match a calculation with all the electrons."}, "notes": ["Sites are numbered by element in the order of the structure's list, and are given only where an element's atoms differ by 0.05 e or more.", "A Bader charge is not an oxidation state: in a salt it's usually smaller, and in an alloy it also counts how the atoms share the space.", "Our own script averages the atoms' charges, and gives any maximum of the density on a bond between two like atoms of a non-metal or metalloid to those atoms.", "The values leave out spin–orbit coupling.", "The remaining notes are on the crystal's structure and ground state.", "The gap in r²SCAN+rVV10 is typically 20 to 30% too narrow, by our tests.", "With spin–orbit coupling a gap in r²SCAN+rVV10 is usually too narrow, so it needn't be nearer the real one than the gap without."], "values": {"mean_charges_e": {"Cs": 0.83, "Hg": 0.54, "S": -0.57, "Br": -0.77}, "charges_of_unlike_sites_e": {"S1": -0.51, "S2": -0.63}, "mean_basin_volumes_Å3": {"Cs": 37.3, "Hg": 25.5, "S": 27.4, "Br": 41.2}}, "structure": {"origin_choice": 2, "cell": {"a": 6.088, "b": 6.627, "c": 9.136}, "sites": [["Cs", "2a", 0.25, 0.25, 0.0246], ["Hg", "4e", 0.25, 0.5039, 0.6231], ["S", "2a", 0.25, 0.25, 0.4452], ["S", "2b", 0.25, 0.75, 0.8088], ["Br", "2b", 0.25, 0.75, 0.228]], "relaxed_in": "r²SCAN+rVV10", "starting_structure": "a calculated one from the Alexandria database"}, "ground_state": {"method": "r²SCAN+rVV10", "program": "our DFT code", "energy_above_hull_meV_per_atom": 80, "magnetic_order": "none"}, "notes_on_the_results": {"notes": ["The remaining notes are on the crystal's structure and ground state.", "The crystal's relaxation began in space group P2_1/m with 12 atoms in the primitive cell, and ended within 0.03 Å of the higher symmetry of space group Pmmn."]}, "run_times": {"this_property": ["Our DFT code, r²SCAN+rVV10 single point with Bader charges (12 atoms, 96 k-points): 47 s on 4 vCPUs (Intel Xeon)."]}}